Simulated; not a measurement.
{"formula": "LiBa4Ga5Se12", "space_group": "P-42_1c", "property": "the gap and the moments in a hybrid functional", "method": {"name": "a hybrid functional, starting from the crystal as relaxed in r²SCAN+rVV10", "program": "dft", "settings": {"hybrid": "PBE0"}, "run_in": "PBE0", "as_run": ["The DFT code calculated the crystal as relaxed in r²SCAN+rVV10, with no atom moved, in PBE0, which has 25% exact exchange at every range, with the rest of exchange and correlation from PBE."], "in_general": "Bands and any moments are made self-consistent in the hybrid from the ground state's magnetic order, with atoms held and without spin–orbit coupling. The less a crystal screens, the more exact exchange it needs. In our tests against 125 nonmagnetic solids' measured gaps, HSE06 was mostly nearer where PBE0 gave under 5 eV, which averaged 0.5 too wide. PBE0 was nearer above. Beyond 6.5 eV both fell short. The DFT code gives the levels and the moments, and our own scripts find the band edges among them."}, "notes": ["The DFT code calculated the crystal as relaxed in r²SCAN+rVV10, with no atom moved, in PBE0, which has 25% exact exchange at every range, with the rest of exchange and correlation from PBE."], "values": {"band_gap_by_PBE0_in_eV": 3.6}, "structure": {"cell": {"a": 13.612, "c": 6.525}, "sites": [["Li", "2a", 0, 0, 0], ["Ba", "8e", 0.0209, 0.3062, 0.0498], ["Ga", "2b", 0, 0, 0.5], ["Ga", "8e", 0.1431, 0.7557, 0.5527], ["Se", "8e", 0.0136, 0.6418, 0.5485], ["Se", "8e", 0.095, 0.9032, 0.7355], ["Se", "8e", 0.197, 0.7938, 0.2099]], "relaxed_in": "r²SCAN+rVV10", "starting_structure": "a measured one from the Crystallography Open Database"}, "notes_on_the_results": {"notes": ["Band gap (PBE0): 3.60 eV, direct, at Γ. r²SCAN+rVV10's own gap is 2.43 eV, and direct."]}, "run_times": {"this_calculation": ["PBE0 single point with band energies (44 atoms, 4 k-points, bands at 6 k-points): 2.1 min on 32 vCPUs (AMD EPYC)."]}}